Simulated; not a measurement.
{"formula": "Y4GaSn3", "space_group": "Pmm2", "property": "optical response and colour of a metal", "method": {"name": "r²SCAN", "program": "dft", "known_error": "In our tests on 21 metals, its reflectance near 633 nm missed the measured one by 4 percentage points in the median, but by 19 to 28 in copper, TiN and AuAl₂, and in an earlier test by 38 in VN."}, "notes": ["The spectrum is that of independent particles, without local fields or spin–orbit coupling. The free electrons' damping isn't calculated, but taken as 0.1 eV. The transitions between bands are smeared by 0.1 eV, and their lifetimes, which would smooth peaks and dips, are left out.", "A reflectance is a flat surface's at normal incidence, and the colour is that of its mirror reflection in daylight. They and ε are means over polarisations. The film is free-standing and has that mean ε, and the sunlight is AM1.5G. The sphere is far smaller than the wavelength, and a value for a range is a mean over photon energy. The dip is the lowest clear local minimum from 390 to 750 nm, and its place is only rough.", "The lowest plasmon is taken as the first energy at which ε₁ rises through zero with an ε₂ under 2, or under 5 if that zero is sharp. The strongest peak of energy loss can lie far higher. Over 8 eV ε₁ often grazes zero, so the plasmon can be many eV wide, and another zero could have counted. Its energy hasn't been tested against measurement."], "values": {"unscreened_plasma_energy_of_free_electrons_eV": 3.29, "least_unscreened_plasma_energy_over_polarisations_eV": 2.0, "polarisation_of_plasmon_and_onset": "along a", "lowest_plasmon_eV": 13.55, "interband_onset_eV": null, "reflectance_percent": {"450 nm": 45, "550 nm": 44, "633 nm": 41, "650 nm": 41}, "permittivity_at_633_nm": {"ε1": 8.4, "ε2": 13}, "dip_in_reflectance": {"wavelength_nm": 670, "reflectance_percent": 40}, "interband_ε2": {"0.5 eV": 26, "0.75 eV": 26, "1 eV": 18, "1.25 eV": 13, "1.5 eV": 13, "2 eV": 14, "3 eV": 13, "5 eV": 10}, "colour_CIELAB": {"L*": 72, "a*": 0, "b*": -1, "C*": 1}, "sunlight_absorbed_by_an_opaque_piece_percent": 53, "daylight_through_a_10_nm_film_percent": 30, "width_of_hyperbolic_range_eV": 0.0, "absorption_of_a_small_sphere_in_water_um2_per_um3": {"400 to 700 nm": 14, "700 to 1350 nm": 7.8}, "mean_interband_ε2_from_800_to_2500_nm": 19}, "structure": {"cell": {"a": 4.207, "b": 4.5, "c": 11.267}, "sites": [["Y", "1a", 0, 0, 0], ["Y", "1b", 0, 0.5, 0.5124], ["Y", "1c", 0.5, 0, 0.2821], ["Y", "1d", 0.5, 0.5, 0.7778], ["Ga", "1a", 0, 0, 0.7314], ["Sn", "1b", 0, 0.5, 0.2375], ["Sn", "1c", 0.5, 0, 0.5649], ["Sn", "1d", 0.5, 0.5, 0.0519]], "relaxed_in": "r²SCAN", "starting_structure": "a guess, made by putting other elements into a structure that a learned potential had relaxed, and scaling its cell"}, "ground_state": {"method": "r²SCAN", "program": "dft", "energy_above_hull_meV_per_atom": 24, "magnetic_order": "none"}, "notes_on_the_results": {"notes": ["The free electrons' plasma energy is 3.29 eV (4.8 along a, 2.0 along b and 2.4 along c). The plasmon is given for light polarised along a, where the crystal conducts best. That polarisation's ε₁ first rises through zero at 1.24 eV, but with an ε₂ of 9.5 that is too damped to count as a plasmon. The lowest zero that is sharp, or has little loss, is the plasmon at 13.55 eV.", "For light polarised along a, the ε₂ of the transitions between bands is already over 1 at 0.3 eV, the lowest energy that is looked at, so no onset is given. A clear window, in which it stays under 1 just above the plasmon, is looked for only where the plasmon lies under 5 eV.", "At 633 nm, depending on the polarisation, it reflects 41% along a, 39% along b and 44% along c, a contrast of 4 points by the unrounded values.", "The absorption of a small sphere of it in water has no strong, clear peak between 0.5 and 5 eV, but rises to 51 μm² per μm³ by 5 eV. The sphere's plasmon needs ε₁ near −3.5 and a small ε₂.", "From 0.38 eV to 1.39 eV, ε₁ is negative for one polarisation and positive for another, and that is the widest of several such stretches. But to count as hyperbolic it has to be larger in size than ε₂ in both, and no such range is 0.05 eV wide. Within that stretch it comes nearest at 0.73 eV, where ε is −31 + 18i along a, 12 + 22i along b and 0.25 + 47i along c."]}, "run_times": {"this_property": ["r²SCAN single point with independent-particle optics (8 atoms, 288 k-points, 144-point k-mesh for the optics, 131 bands, k·p interpolation between the k-points): 1.9 min on 4 vCPUs (AMD EPYC)."]}}